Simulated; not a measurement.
{"title": "Later ligand exchange, on hydroxylated α-Al₂O₃(0001), with 15.3 bridging OH per nm²: first Si(OEt)₄ binds at O–H and loses OEt as EtOH; then the grafted group loses OEt as EtOH to another O–H; and in this step the grafted group loses OEt as EtOH to another O–H", "sort": "later ligand exchange", "process": "Steps of this sort occur in a precursor's half-cycle of atomic layer deposition. These molecules and this surface are one of many combinations that were calculated for comparison, and need not be a working process.", "equation": "O–H* + (O)₂Si(OEt)₂* → (O)₃Si(OEt)* + EtOH", "notation": "A star marks what is bound to the surface. The atoms before a grafted atom count the surface's hydrogens that its ligands have taken, and it may be bonded to more. OEt is ethoxo.", "surface": "hydroxylated α-Al₂O₃(0001), with 15.3 bridging OH per nm², carrying the product of O–H* + Si(OEt)₄ → O–Si(OEt)₃* + EtOH, and then of O–H* + O–Si(OEt)₃* → (O)₂Si(OEt)₂* + EtOH. Its Si atom is bonded to two O of the face's own", "molecules": ["Si(OEt)₄, tetraethoxysilane (TEOS)", "EtOH, ethanol"], "series": [{"series": "on several surfaces: first Si(OEt)₄ binds at X–H and loses OEt as EtOH; then the grafted group loses OEt as EtOH to another X–H; and in this step the grafted group loses OEt as EtOH to another X–H", "what_changes": "the surface", "here": "hydroxylated α-Al₂O₃(0001), with 15.3 bridging OH per nm²"}, {"series": "on hydroxylated α-Al₂O₃(0001), with 15.3 bridging OH per nm²: first SiL₄ binds at O–H and loses L as HL; then the grafted group loses L as HL to another O–H; and in this step the grafted group loses L as HL to another O–H", "what_changes": "the ligand L", "here": "OEt"}, {"series": "on hydroxylated α-Al₂O₃(0001), with 15.3 bridging OH per nm²: Si(OEt)₄ loses one OEt after another, the first as it arrives from the gas", "what_changes": "the number of ligands already lost", "here": 2}], "method": {"slab": "The slab was cut from the bulk crystal, with 4 Al–O₃–Al layers, of which the lowest is held. Each outer Al was replaced by three H. Its back is bare and relaxed. The cell has r²SCAN+rVV10's own lattice constants. For this record DFT relaxed all but the 35 held atoms of the slab's 169 (Al₄₉SiC₄H₂₉O₈₆), in a periodic cell of 12.58 by 12.58 Å at 120° (1.37 nm²) that is 25 Å high. Any DFT that went into making the slab beforehand, as for its lattice constants, was done in our DFT code, another plane-wave PAW code.", "dft": "Plane-wave PAW DFT in VASP 6.6.1, with a cutoff of 500 eV, the Γ point alone, Gaussian smearing of 0.01 eV and a dipole correction. Each gas is one molecule in a box, at the same cutoff. The PAW datasets are VASP's Al, C_GW_new, H_GW, O_GW_new and Si, whose projectors are applied in real space on slabs. Structures were converged on r²SCAN+rVV10's own forces, to 0.03 eV/Å unless a doubt says otherwise, by our optimiser, in which a learned potential only chooses the next point. Each energy is then a single point from a fresh start, with its total moment held at a whole number. Where a closed shell on a slab had orbitals that polarise easily, or a narrow gap, a start with opposed moments was tried too, and a triplet if that won, if the gap was narrow or, in r²SCAN+rVV10, if one atom had filled and empty levels close together. A molecule with a small gap was tried at other total moments. Other methods began from r²SCAN+rVV10's moments, and on a slab kept an open shell's total. The lowest state is given, and that search can miss a lower one. The values in HSE06-D3(BJ), rev-vdW-DF2 and RPBE are such single points on r²SCAN+rVV10's structures, and not those methods' own minima or saddles. RPBE has no dispersion term, so can put a state that dispersion binds, as it does a large adsorbed molecule, far too high. Short launches in RPBE start each run, seed its spins, and print the charges of r²SCAN+rVV10's orbitals, which they then hold still. Their energies and forces, of which VASP can warn, aren't used.", "search": "Paths were searched with the potential PET-MAD (PET-MAD-S 1.6, learned from r²SCAN without spin), with D3(BJ) added. From 18 choices of reacting atoms it relaxed 224 poses with the bonds half made, tried to climb from 32 of them to saddles, and drove the bonds from 20 other starts, and found 39 paths, repeats included. The choices were of these sorts: at an OH bonded to two Al, with that group's own hydrogen; at an OH bonded to two Al, with the proton of a neighbour, an OH bonded to two Al. A second learned potential made 192 further searches for saddles. The path that is given began as the second potential's proposal. 9 of the lowest paths were then tried in DFT. The record gives one that runs downhill from the gas if there is one, and otherwise the lowest, preferring those without side reactions. Each saddle has a negative curvature in DFT, and was followed down on both sides. A lower path, or another reaction altogether, may exist.", "zero_point_terms": "They are harmonic, from the vibrations of 16 atoms at and around the reacting bonds, with all the others held. Each is for r²SCAN+rVV10's own states, and needn't suit a method whose value is between others. DFT's are from central differences of 0.03 Å, which soften the turning of an X–H, so that a free H₂'s or HF's reads up to about 200i cm⁻¹. "}, "known_errors": ["This sort of step missed our check against measurements. Against 4 measured apparent activation energies, of silanes with silica's OH and of water with Al–CH₃, with zero-point terms added, r²SCAN+rVV10 was off by 0.27 eV on average (31% of their mean size), and too low in 2. On the same structures the error was 0.26 eV (30%) in HSE06-D3(BJ), 0.28 eV (33%) in rev-vdW-DF2, 0.48 eV (56%) in RPBE. Of 5 differences over 0.3 eV between those cases, r²SCAN+rVV10 had the right sign in 3, and was off by 0.45 eV (55%) on average. One reference was measured in supercritical CO₂, and one is our slope through two measured rates. No barrier of a metal precursor, or on a nitride, was checked. As a rough test of energies, one molecule's ligand exchanges in r²SCAN+rVV10 released this share of a whole cycle's measured heat, which includes the film's condensation: 72% for Al₂O₃. These checks, and any counts of repeated searches, are from calculations in our DFT code, another code. On our DFT code's structures for 81 cases, VASP's barriers and energies differed from that code's by a mean 0.016 eV in r²SCAN+rVV10 (1.4% of their mean size), by 0.009 eV or less in HSE06-D3(BJ) and RPBE (under 1%), and by 0.031 eV in rev-vdW-DF2 (3%). In the 38 quickest of 64 cases that were repeated whole, r²SCAN+rVV10's values differed by a median 0.013 eV (1%). But three of those searches ended with another path or site, and had values up to fourfold, or 1.5 eV, apart.", "In 97 random steps of this kind, searched with one potential, a second search with twice the tries found a path more than 0.1 eV lower, or one with no barrier, in 16, where barriers averaged 0.9 eV. Three slower ones hadn't ended, and neither search can find a mechanism that wasn't among its routes.", "In our DFT code, a finer k-mesh moved barriers and reaction energies by under 0.01 eV on average (under 1%), and by 0.17 eV at most.", "Energies are electronic ones, extrapolated to no smearing, with no zero-point, thermal or entropy terms and no spin–orbit coupling. They hold for this slab and coverage, and the slab's size wasn't varied for this case."], "reacting_bonds": {"site_and_mechanism": "at an OH bonded to two Al, with that group's own hydrogen", "bonds_to_form": ["H139–O164", "Si153–O121"], "bonds_to_break": ["O121–H139", "Si153–O164"]}, "outcome": "Two saddles were found on the path.", "values": [{"quantity": "barrier", "definition": "The energy of saddle 2 less that of the surface before the step. It's the path's largest rise from a minimum to a later saddle. The path itself starts 0.32 eV above the latter, and no barrier between those two was calculated.", "eV": {"r²SCAN+rVV10": 1.22, "HSE06-D3(BJ)": 1.22, "rev-vdW-DF2": 1.11, "RPBE": 1.15}, "agreement": "The slab's 3 methods with dispersion span 0.11 eV, or 9% of r²SCAN+rVV10's value.", "zero_point_term_to_add_eV": {"r²SCAN+rVV10": -0.13}}, {"quantity": "reverse barrier", "definition": "The energy of saddle 2 less that of the path's end. It's the largest such rise on the way back from the path's end.", "eV": {"r²SCAN+rVV10": 0.61, "HSE06-D3(BJ)": 0.7, "rev-vdW-DF2": 0.58, "RPBE": 0.94}, "agreement": "The slab's 3 methods with dispersion span 0.12 eV, or 20% of r²SCAN+rVV10's value.", "zero_point_term_to_add_eV": {"r²SCAN+rVV10": -0.09}}, {"quantity": "reaction energy", "definition": "The energy of the products apart less that of the surface before the step. It's negative where the step releases energy. The surface after was relaxed from this path's end, and may not be in its lowest form.", "eV": {"r²SCAN+rVV10": 1.12, "HSE06-D3(BJ)": 1.01, "rev-vdW-DF2": 0.97, "RPBE": 0.08}, "agreement": "The slab's 3 methods with dispersion agree on the sign, and span 0.15 eV, or 13% of r²SCAN+rVV10's value. RPBE, without dispersion, has the same sign as r²SCAN+rVV10.", "zero_point_term_to_add_eV": {"r²SCAN+rVV10": -0.08}}, {"quantity": "reaction energy to the lowest product found", "definition": "The same equation's energy, to the lowest product of a separate search over sites and conformers, which a learned potential proposed and DFT relaxed. No path to that product was calculated. This case's series take this value. Its route or site, before it relaxed: at an OH bonded to two Al, with that group's own hydrogen. In it O124 is bonded to Si153, Al110 and Al103; Si153 is bonded to O128, O156, O124, O114, Al110 and Al100.", "eV": {"r²SCAN+rVV10": 1.0, "HSE06-D3(BJ)": 0.9, "rev-vdW-DF2": 0.9, "RPBE": 0.05}, "agreement": "The slab's 3 methods with dispersion agree on the sign, and span 0.10 eV, or 10% of r²SCAN+rVV10's value. RPBE, without dispersion, has the same sign as r²SCAN+rVV10."}, {"quantity": "reaction energy before anything leaves", "definition": "The energy of the path's end less that of the surface before the step.", "eV": {"r²SCAN+rVV10": 0.61, "HSE06-D3(BJ)": 0.53, "rev-vdW-DF2": 0.53, "RPBE": 0.21}, "agreement": "The slab's 3 methods with dispersion agree on the sign, and span 0.08 eV, or 13% of r²SCAN+rVV10's value. RPBE, without dispersion, has the same sign as r²SCAN+rVV10.", "zero_point_term_to_add_eV": {"r²SCAN+rVV10": -0.04}}, {"quantity": "desorption energy of what leaves", "definition": "The energy of the products apart less that of the path's end. It includes the surface's relaxation afterwards, and no barrier to it was searched for.", "eV": {"r²SCAN+rVV10": 0.51, "HSE06-D3(BJ)": 0.49, "rev-vdW-DF2": 0.44, "RPBE": -0.13}, "agreement": "The slab's 3 methods with dispersion agree on the sign, and span 0.07 eV, or 14% of r²SCAN+rVV10's value. RPBE, without dispersion, has the opposite sign to r²SCAN+rVV10.", "zero_point_term_to_add_eV": {"r²SCAN+rVV10": -0.04}}], "rate_constants": {"about": "log₁₀ of rates in s⁻¹ over one saddle at one site, by harmonic transition-state theory. Each takes its method's energies, and r²SCAN+rVV10's quantum vibrations of the atoms that the zero-point terms cover, with those under 50 cm⁻¹ raised to that. The spread is that of the methods with dispersion. It isn't the whole error, since tunnelling, other paths, anharmonic motion and the other atoms' entropy are left out. None is given where a barrier is too low for the theory, or from a molecule that the method binds by under 3kT. They haven't been checked against measurements, and aren't rates of growth or etching.", "tables": [{"of": "From the surface before the step over saddle 2.", "rates": [{"celsius": 100, "log10_per_second": {"r²SCAN+rVV10": -2.0, "HSE06-D3(BJ)": -2.0, "rev-vdW-DF2": -0.5, "RPBE": -1.1}, "spread_in_decades": 1.5}, {"celsius": 200, "log10_per_second": {"r²SCAN+rVV10": 1.2, "HSE06-D3(BJ)": 1.2, "rev-vdW-DF2": 2.4, "RPBE": 1.9}, "spread_in_decades": 1.2}, {"celsius": 300, "log10_per_second": {"r²SCAN+rVV10": 3.2, "HSE06-D3(BJ)": 3.2, "rev-vdW-DF2": 4.3, "RPBE": 3.8}, "spread_in_decades": 1.1}, {"celsius": 400, "log10_per_second": {"r²SCAN+rVV10": 4.7, "HSE06-D3(BJ)": 4.7, "rev-vdW-DF2": 5.6, "RPBE": 5.2}, "spread_in_decades": 0.9}]}, {"of": "Backwards from the path's end over saddle 2. The molecule can desorb instead, so this doesn't rank gases by how readily they react.", "rates": [{"celsius": 100, "log10_per_second": {"r²SCAN+rVV10": 4.5, "HSE06-D3(BJ)": 3.4, "rev-vdW-DF2": 5.0, "RPBE": null}, "spread_in_decades": 1.6}, {"celsius": 200, "log10_per_second": {"r²SCAN+rVV10": 6.0, "HSE06-D3(BJ)": 5.1, "rev-vdW-DF2": 6.3, "RPBE": null}, "spread_in_decades": 1.2}, {"celsius": 300, "log10_per_second": {"r²SCAN+rVV10": 6.9, "HSE06-D3(BJ)": 6.2, "rev-vdW-DF2": 7.2, "RPBE": null}, "spread_in_decades": 1.0}, {"celsius": 400, "log10_per_second": {"r²SCAN+rVV10": 7.6, "HSE06-D3(BJ)": 7.0, "rev-vdW-DF2": 7.8, "RPBE": null}, "spread_in_decades": 0.8}]}]}, "notes": ["HSE06-D3(BJ)'s exact exchange is on VASP's coarser grid (PRECFOCK = Fast). "], "states": {"about": "All of these are r²SCAN+rVV10's, unless a key names another method. An atom's number is its place in the cell, and a bonded neighbour is any atom within about 1.3 times the sum of the covalent radii, which at a saddle can be a mere contact. Energies count from the surface before the step, with any arriving gas far away. An imaginary wavenumber is from DFT's curvature along a direction that the optimiser's model gave, so its size is roughly a lower limit. A slab's gap and edges are those of the whole thin slab at its k-points, surface states and underside included, so they aren't the material's own. Where a molecule has no bound empty level, its LUMO is a state of its box. The dipole is the whole cell's, and is positive where its positive end is on top. Bader's charges are from VASP's smooth valence density, in basins that critic2 found, and in tests lay up to 0.23 e from those of our DFT code (about 6% of Si's, and 10% of H's). ", "in_order": [{"state": "the surface before the step", "is": "a minimum", "energy_eV": 0.0, "lengths_Å": {"H139–O164": 1.73, "Si153–O121": 2.78, "O121–H139": 0.97, "Si153–O164": 1.66}, "bonded_neighbours_Å": {"O121": "H139 0.97, Al107 1.80, Al100 1.90", "H139": "O121 0.97", "Si153": "O128 1.61, O114 1.63, O156 1.64, O164 1.66", "O164": "C163 1.44, Si153 1.66"}, "bader_charges_e": {"O121": -1.53, "H139": 0.68, "Si153": 3.21, "O164": -1.38}, "gap_eV": {"r²SCAN+rVV10": 5.13, "HSE06-D3(BJ)": 5.78}, "band_edges_from_the_vacuum_eV": {"r²SCAN+rVV10": {"highest_filled": -5.63, "lowest_empty": -0.5}, "HSE06-D3(BJ)": {"highest_filled": -6.39, "lowest_empty": -0.61}}, "dipole_e_Å": 0.8}, {"state": "the path's start", "is": "a minimum", "energy_eV": 0.32, "lengths_Å": {"H139–O164": 1.72, "Si153–O121": 2.77, "O121–H139": 0.97, "Si153–O164": 1.66}}, {"state": "saddle 1", "is": "a saddle", "energy_eV": 0.79, "lengths_Å": {"H139–O164": 2.19, "Si153–O121": 1.93, "O121–H139": 0.97, "Si153–O164": 1.71}, "angles_deg": {"O121–H139–O164": 94, "Si153–O164–H139": 71, "H139–O121–Si153": 100, "O164–Si153–O121": 85}, "bonded_neighbours_Å": {"O121": "H139 0.97, Al107 1.89, Al100 2.12, Si153 1.93", "H139": "O121 0.97", "Si153": "O128 1.65, O156 1.65, O164 1.71, O114 1.73, O121 1.93, Al100 2.54", "O164": "C163 1.41, Si153 1.71"}, "bader_charges_e": {"O121": -1.53, "H139": 0.66, "Si153": 3.21, "O164": -1.37}, "gap_eV": {"r²SCAN+rVV10": 5.23, "HSE06-D3(BJ)": 6.0}, "dipole_e_Å": 0.4}, {"state": "intermediate 1", "is": "a minimum", "energy_eV": 0.76, "lengths_Å": {"H139–O164": 2.17, "Si153–O121": 1.8, "O121–H139": 0.97, "Si153–O164": 1.74}, "other_bonds_since_the_reactants": "Al100–O121 parted"}, {"state": "saddle 2", "is": "a saddle", "energy_eV": 1.22, "lengths_Å": {"H139–O164": 1.24, "Si153–O121": 1.74, "O121–H139": 1.19, "Si153–O164": 1.94}, "angles_deg": {"O121–H139–O164": 134, "Si153–O164–H139": 71, "H139–O121–Si153": 80, "O164–Si153–O121": 75}, "imaginary_wavenumber_per_cm": 958, "bonded_neighbours_Å": {"O121": "H139 1.19, Si153 1.74, Al107 1.86", "H139": "O121 1.19, O164 1.24", "Si153": "O156 1.64, O128 1.65, O114 1.70, O121 1.74, O164 1.94, Al100 2.50", "O164": "H139 1.24, C163 1.42, Si153 1.94"}, "bader_charges_e": {"O121": -1.56, "H139": 0.62, "Si153": 3.21, "O164": -1.28}, "gap_eV": {"r²SCAN+rVV10": 5.28, "HSE06-D3(BJ)": 5.94}, "dipole_e_Å": 0.57, "other_bonds_since_the_reactants": "Al100–O121 parted"}, {"state": "the path's end", "is": "a minimum", "energy_eV": 0.61, "lengths_Å": {"H139–O164": 0.97, "Si153–O121": 1.62, "O121–H139": 2.05, "Si153–O164": 3.3}, "bonded_neighbours_Å": {"O121": "Si153 1.62, Al107 1.85", "H139": "O164 0.97", "Si153": "O156 1.62, O121 1.62, O128 1.63, O114 1.63, Al100 2.44", "O164": "H139 0.97, C163 1.42"}, "bader_charges_e": {"O121": -1.62, "H139": 0.64, "Si153": 3.21, "O164": -1.21}, "gap_eV": {"r²SCAN+rVV10": 5.31, "HSE06-D3(BJ)": 6.0}, "dipole_e_Å": 0.54, "other_bonds_since_the_reactants": "Al100–O121 parted"}, {"state": "the surface after the step", "is": "a minimum", "lengths_Å": {"Si153–O121": 1.62}, "bonded_neighbours_Å": {"O121": "Si153 1.62, Al107 1.82, Al100 2.19", "Si153": "O156 1.61, O128 1.62, O121 1.62, O114 1.63, Al100 2.39"}, "bader_charges_e": {"O121": -1.64, "Si153": 3.21}, "gap_eV": {"r²SCAN+rVV10": 5.28, "HSE06-D3(BJ)": 5.98}, "band_edges_from_the_vacuum_eV": {"r²SCAN+rVV10": {"highest_filled": -5.94, "lowest_empty": -0.65}, "HSE06-D3(BJ)": {"highest_filled": -6.7, "lowest_empty": -0.72}}, "dipole_e_Å": 0.56}, {"state": "the leaving gas", "is": "a molecule of C₂H₆O", "lengths_Å": {"H139–O164": 0.96}, "bonded_neighbours_Å": {"H139": "O164 0.96", "O164": "H139 0.96, C163 1.43"}, "bader_charges_e": {"H139": 0.61, "O164": -1.18}, "homo_lumo_gap_eV": {"r²SCAN+rVV10": 6.29, "HSE06-D3(BJ)": 6.94}}]}, "structures": {"about": "Positions in Å of the reacting groups and the atoms that hold them, with the vacuum along +z. The slab is periodic in its plane, so two bonded atoms may be printed a cell apart. The minima and saddles are r²SCAN+rVV10's.", "the path's start": "Al100 1.76 5.17 11.29; Al107 -0.95 4.68 11.70; O114 1.71 6.59 12.79; O121 0.61 4.20 12.44; O128 3.20 4.63 12.77; H139 0.84 4.10 13.38; Si153 2.53 5.64 13.84; O156 3.54 6.40 14.87; C162 -0.33 3.80 15.95; C163 0.34 5.07 15.47; O164 1.56 4.72 14.81; H165 -0.47 3.10 15.11; H166 0.28 3.29 16.70; H167 -1.31 4.02 16.38; H168 -0.31 5.62 14.78; H169 0.56 5.72 16.33", "saddle 1": "Al100 1.83 5.23 11.18; Al107 -0.91 4.71 11.72; O114 1.62 6.49 12.62; O121 0.65 4.36 12.72; O128 3.15 4.66 12.59; H139 0.93 3.43 12.81; Si153 2.07 5.22 13.71; O156 2.35 6.15 15.04; C162 1.12 2.20 16.16; C163 1.30 3.68 15.85; O164 2.05 3.80 14.66; H165 0.57 1.70 15.36; H166 2.10 1.72 16.26; H167 0.57 2.07 17.10; H168 0.31 4.15 15.73; H169 1.81 4.20 16.67", "saddle 2": "Al100 1.85 5.24 11.12; Al107 -0.91 4.70 11.77; O114 1.59 6.50 12.56; O121 0.51 4.36 12.93; O128 3.04 4.62 12.63; H139 0.88 3.54 13.71; Si153 1.86 5.20 13.62; O156 2.05 5.94 15.06; C162 0.85 1.97 16.18; C163 1.15 3.43 15.89; O164 1.75 3.53 14.60; H165 0.18 1.56 15.42; H166 1.78 1.39 16.17; H167 0.38 1.86 17.16; H168 0.23 4.03 15.92; H169 1.84 3.85 16.63", "the path's end": "Al100 1.87 5.23 11.03; Al107 -0.88 4.68 11.81; O114 1.57 6.55 12.55; O121 0.49 4.30 13.00; O128 3.00 4.60 12.63; H139 0.88 2.82 14.38; Si153 1.74 5.21 13.47; O156 1.97 5.49 15.04; C162 -0.33 0.92 16.00; C163 0.60 2.10 16.18; O164 1.41 2.32 15.03; H165 -0.97 1.06 15.12; H166 0.24 0.00 15.85; H167 -0.96 0.78 16.88; H168 0.03 3.01 16.41; H169 1.29 1.93 17.01"}, "run_times": ["search for the lowest product with the learned potential PET-MAD and D3(BJ), 3 runs (169 to 187 atoms): 596 to 1,172 s each on 16 vCPUs (AMD EPYC).", "first guesses at the step's saddles with the learned potential PET-MAD and D3(BJ), 3 runs (169 to 187 atoms): 991 to 1,418 s each on 16 vCPUs (AMD EPYC).", "relaxations with a learned potential, and not DFT, 3 runs (160 to 178 atoms): 26 to 68 s each on one shared H100.", "checks of the proposed structures with the learned potential PET-MAD and D3(BJ), 4 runs (169 to 187 atoms): 60 to 192 s each on 8 vCPUs (AMD EPYC, Intel Xeon).", "r²SCAN+rVV10 relaxation in VASP, with the learned potential PET-MAD choosing the steps, 16 runs (154 to 178 atoms): 343 to 2,925 s each on 32 vCPUs (AMD EPYC, Intel Xeon).", "r²SCAN+rVV10 single point in VASP, after a rough start in RPBE, 21 runs (154 to 178 atoms): 284 to 583 s each on 32 vCPUs (AMD EPYC, Intel Xeon).", "r²SCAN+rVV10 relaxation of a molecule in VASP, with the learned potential PET-MAD choosing the steps, 3 runs (9 to 33 atoms): 179 to 3,271 s each on 8 vCPUs (AMD EPYC).", "r²SCAN+rVV10 single point of a molecule in VASP, after a rough start in RPBE, 3 runs (9 to 33 atoms): 119 to 321 s each on 8 vCPUs (AMD EPYC).", "search for the step's paths with the learned potential PET-MAD and D3(BJ) (169 atoms): 4,941 s on 16 vCPUs (Intel Xeon).", "searches for saddles and their ends with a learned potential, and not DFT, 3 runs (169 atoms): 37 to 303 s each on one shared H100.", "turning groups about their bonds, with no energies: 2 s on 4 vCPUs (Intel Xeon).", "r²SCAN+rVV10 search for saddles and their ends in VASP, with the learned potential PET-MAD choosing the steps (169 atoms): 17,291 s on 32 vCPUs (AMD EPYC).", "rev-vdW-DF2 single point in VASP, after a rough start in RPBE, 6 runs (160 to 169 atoms): 223 to 329 s each on 16 vCPUs (AMD EPYC, Intel Xeon).", "RPBE single point in VASP, after a rough start in RPBE, 6 runs (160 to 169 atoms): 158 to 311 s each on 16 vCPUs (AMD EPYC).", "HSE06-D3(BJ) single point in VASP, after a rough start in RPBE, 6 runs (160 to 169 atoms): 478 to 1,535 s each on 32 vCPUs (AMD EPYC, Intel Xeon).", "rev-vdW-DF2 single point of a molecule in VASP, after a rough start in RPBE (9 atoms): 65 s on 8 vCPUs (AMD EPYC).", "RPBE single point of a molecule in VASP, after a rough start in RPBE (9 atoms): 35 s on 8 vCPUs (AMD EPYC).", "HSE06-D3(BJ) single point of a molecule in VASP, after a rough start in RPBE (9 atoms): 48 s on 8 vCPUs (AMD EPYC).", "r²SCAN+rVV10 force constants by finite differences in VASP, 5 runs (160 to 169 atoms): 4,481 to 14,735 s each on 32 vCPUs (AMD EPYC).", "r²SCAN+rVV10 force constants by finite differences in VASP (9 atoms): 2,418 s on 8 vCPUs (AMD EPYC)."]}